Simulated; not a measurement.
{"formula": "Ti3Nb2Zn3", "space_group": "Immm", "property": "Bader charges", "method": {"name": "r²SCAN, with Bader's analysis of the density", "program": "our DFT code", "known_error": "In our tests on over 100 crystals, our DFT code's and VASP's mean charges of an element differed by 0.01 e in the median, and by about 0.3 e at most, in perchlorates, where our DFT code's match a calculation with all the electrons."}, "notes": ["Sites are numbered by element in the order of the structure's list, and are given only where an element's atoms differ by 0.05 e or more.", "A Bader charge is not an oxidation state: in a salt it's usually smaller, and in an alloy it also counts how the atoms share the space.", "Our own script averages the atoms' charges, and gives any maximum of the density on a bond between two like atoms of a non-metal or metalloid to those atoms.", "Electrons between the atoms, as in an electride, count as an atom's unless the density has a maximum there.", "The remaining notes are on the crystal's structure and ground state.", "r²SCAN can give a metal moments that are too large, or that the real one lacks, and can choose the wrong order."], "caution": "The crystal's structure or ground state is in some doubt; see the notes after the results.", "structure": {"cell": {"a": 4.004, "b": 3.872, "c": 16.687}, "sites": [["Ti", "2a", 0, 0, 0], ["Ti", "4j", 0.5, 0, 0.1175], ["Nb", "4i", 0, 0, 0.2465], ["Zn", "2c", 0.5, 0.5, 0], ["Zn", "4j", 0.5, 0, 0.3761]], "relaxed_in": "r²SCAN", "starting_structure": "a calculated one from the Alexandria database"}, "values": {"mean_charges_e": {"Ti": 0.99, "Nb": 0.03, "Zn": -1.01}, "charges_of_unlike_sites_e": {"Ti1": 0.93, "Ti2": 1.02}, "mean_basin_volumes_Å3": {"Ti": 12.3, "Nb": 18.5, "Zn": 18.5}}, "ground_state": {"method": "r²SCAN", "program": "our DFT code", "energy_above_hull_meV_per_atom": 60, "magnetic_order": "antiferromagnetic", "kind_of_order_is_decided_in_this_method": false}, "notes_on_the_results": {"notes": ["The remaining notes are on the crystal's structure and ground state.", "The magnetic order is undecided, since the lowest states are too close to rank with confidence."]}, "run_times": {"this_property": ["Our DFT code, r²SCAN single point with Bader charges (16 atoms, 400 k-points, spin-polarised): 67 s on 16 vCPUs (AMD EPYC)."]}}